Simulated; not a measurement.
{"formula": "GaO", "space_group": "Imm2", "property": "lattice thermal conductivity", "of": {"temperature_K": 300}, "method": {"name": "the phonons' Boltzmann equation with three-phonon, four-phonon and isotope scattering, and wave-like tunnelling between branches, on forces from r²SCAN", "program": "The DFT code, phono3py 4.13 and FourPhonon 1.3, with our own scripts for the force constants", "known_error": "In our test of r²SCAN near 300 K on 44 crystals that are bonded in three dimensions, it lay typically 13% above single crystals' measured values and 50% above polycrystals', and one in ten was off by a factor of 2."}, "notes": ["The conductivity is a mean over directions, for the perfect lattice as it is at 0 K, whether or not that survives to this temperature.", "The force constants were fitted to the forces in 192 randomly displaced supercells, with Born charges found by perturbation theory with r²SCAN.", "The strongest bonds set the cubic forces' share, which says little of a loosely held atom.", "The carriers' medians are weighted by the heat that each mode carries, and that of the free path needn't be the product of the other two. These medians follow whichever modes still carry the heat, so more scattering can raise them.", "Branches are counted from the lowest at each wavevector.", "The phonons' mesh has 3,822 wavevectors, and a listed mode's share of the heat is that of all its equivalent wavevectors together. The modes nearest Γ also stand for the longer waves that the mesh misses, so their shares, and those of the lowest frequencies, depend on the mesh.", "The grains' walls are taken to scatter every phonon. The values by axis within one grain include tunnelling.", "Wavevectors q are in the reciprocal axes of the conventional cell. After ≡ comes the shortest equivalent one.", "The remaining notes are on the crystal's structure and ground state.", "The crystal lies 37 meV per atom above another structure of this formula, one from our own calculations in space group Pbca.", "The gap in r²SCAN is typically 20 to 30% too narrow, by our tests."], "caution": "Some of these results are doubtful; see the notes after them.", "values": {"conductivity_W_per_m_K": 33, "conductivity_by_axis_W_per_m_K": {"a": 44, "b": 23, "c": 32}, "isotopically_pure_conductivity_W_per_m_K": 34, "conductivity_in_100_nm_grains_W_per_m_K": 17, "conductivity_by_axis_within_one_100_nm_grain_W_per_m_K": {"a": 23, "b": 12, "c": 17}, "frequency_below_which_heat_is_carried_in_100_nm_grains_cm-1": {"50%": 103, "90%": 199}, "percent_of_heat_by_the_lowest_three_branches_in_100_nm_grains": 81, "lattice_thermal_diffusivity_mm2_per_s": 16, "isochoric_heat_capacity_MJ_per_m3_K": 2.11, "heat_carriers": {"median_free_path_nm": 76, "median_speed_km_per_s": 2.9, "median_lifetime_ps": 23, "percent_of_heat_capacity_that_carries_half_the_heat": 3.0}, "frequency_below_which_heat_is_carried_cm-1": {"50%": 74, "90%": 167}, "percent_of_heat_by_frequency_cm-1": {"0 to 25": 11, "25 to 50": 22, "50 to 75": 18, "75 to 100": 17, "100 to 125": 12, "125 to 150": 7, "150 to 175": 6, "175 to 200": 3, "200 to 225": 2, "over 225": 4}, "percent_of_heat_by_branch": {"1": 33, "2": 35, "3": 21, "4": 5, "5": 2, "6": 2, "7 to 12": 2}, "modes_that_carry_the_most_heat": [{"branch": 3, "at": "q = (1/21, 0, 0)", "equivalent_wavevectors": 2, "frequency_cm-1": 35, "speed_km_per_s": 6.6, "lifetime_ps": 240, "percent_of_heat": 2.0}, {"branch": 2, "at": "q = (1/21, 0, 0)", "equivalent_wavevectors": 2, "frequency_cm-1": 20, "speed_km_per_s": 4.0, "lifetime_ps": 560, "percent_of_heat": 1.8}, {"branch": 1, "at": "q = (1/21, 1/7, 0)", "equivalent_wavevectors": 4, "frequency_cm-1": 25, "speed_km_per_s": 3.5, "lifetime_ps": 310, "percent_of_heat": 1.4}, {"branch": 3, "at": "q = (0, 0, 1/13)", "equivalent_wavevectors": 2, "frequency_cm-1": 28, "speed_km_per_s": 5.3, "lifetime_ps": 230, "percent_of_heat": 1.4}, {"branch": 2, "at": "q = (0, 1/7, 1/13)", "equivalent_wavevectors": 4, "frequency_cm-1": 24, "speed_km_per_s": 3.2, "lifetime_ps": 350, "percent_of_heat": 1.4}, {"branch": 2, "at": "q = (0, 0, 1/13)", "equivalent_wavevectors": 2, "frequency_cm-1": 19, "speed_km_per_s": 3.6, "lifetime_ps": 470, "percent_of_heat": 1.2}, {"branch": 1, "at": "q = (0, 1/7, 0)", "equivalent_wavevectors": 2, "frequency_cm-1": 15, "speed_km_per_s": 2.5, "lifetime_ps": 750, "percent_of_heat": 1.1}, {"branch": 3, "at": "q = (1/21, 1/7, 0)", "equivalent_wavevectors": 4, "frequency_cm-1": 40, "speed_km_per_s": 5.7, "lifetime_ps": 85, "percent_of_heat": 1.0}], "heat_capacity_weighted_anharmonic_linewidth_percent_of_frequency": 0.77, "cubic_forces_at_classical_thermal_displacements_percent_of_harmonic": 17, "four_phonon_percent_of_heat_carrying_phonons_scattering": 9, "tunnelling_percent_of_conductivity": 0}, "structure": {"cell": {"a": 3.082, "b": 8.15, "c": 4.87}, "sites": [["Ga", "4d", 0, 0.1488, 0], ["O", "4d", 0, 0.2507, 0.3504]], "relaxed_in": "r²SCAN", "starting_structure": "a calculated one from the Alexandria database"}, "ground_state": {"method": "r²SCAN", "program": "dft", "energy_above_hull_meV_per_atom": 37, "magnetic_order": "none"}, "notes_on_the_results": {"notes": ["The conductivity would be 11% higher without four-phonon scattering, and 7% lower in the relaxation-time approximation.", "Our own correction for the longest sound waves, which phono3py's mesh samples poorly, gives 8% of the conductivity.", "By the fitted force constants, the lowest optical mode at Γ is 143 cm⁻¹, with 85% of its kinetic energy on O and 15% on Ga; and the lowest mode of the waves that double the cell, at the zone-boundary point q = (0, 0, 1) ≡ (0, 1, 0), is 20 cm⁻¹, moving the atoms mostly along c, with 56% of its kinetic energy on Ga and 44% on O. Under 40 cm⁻¹ the fit can be off by tens of cm⁻¹, and can hide a weak instability. A mode can be low because its atoms are heavy, so these shares needn't show which atom is held most loosely.", "In its harmonic spectrum, by frozen waves, a mode at Γ or on the zone's boundary is too soft, beside the calculation's noise, to be sure of its frequency or that it's real."]}, "run_times": {"this_property": ["Drawing of randomly displaced supercells: 1 s on 4 vCPUs (Intel Xeon).", "r²SCAN single point, 196 runs: from 5 s (16 atoms, 12 k-points) to 20 s (32 atoms, 16 k-points) on 4 vCPUs (AMD EPYC), summing to 31 min.", "r²SCAN DFPT permittivity and Born charges with their ground state (4 atoms, 240 k-points, further k-points of its own for the field's response): 29 s on 4 vCPUs (AMD EPYC).", "phono3py and FourPhonon, phonon Boltzmann transport with three-phonon scattering and randomly sampled four-phonon processes, after a fit of force constants to given forces (4 atoms, 3,822 three-phonon q-points): 5.7 min on 16 vCPUs (AMD EPYC).", "Together these used 3.6 vCPU-hours."]}}